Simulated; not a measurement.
{"formula": "CaCu3Ru4O12", "space_group": "Im-3", "property": "orbital make-up of the electronic states", "method": {"name": "r²SCAN, with Löwdin's projections of the states", "program": "our DFT code", "known_error": "In our tests on 61 crystals, our DFT code and VASP agreed within 0.05 eV on a centre and 1 point on a share nine times in ten, but another choice of orbitals often changes a share by 10 to 60% of itself, and typically moves a centre by 0.1 eV, or by 0.3 for an early metal's d and 0.7 for a metal's p."}, "notes": ["Our DFT code projects the states on free atoms' orbitals, made orthogonal by Löwdin's method, and our own script averages over energy, so counts and shares are approximate.", "A shell's centre is the mean energy of the middle 80% of its filled states, over all its element's atoms, and its marks are the means around their 10% and 90% points. Its count includes its share of the bonds, so a formally empty shell has one too.", "What a shell has below the lowest energy that is counted, as in the 2s bands of N, O and F, is left out, so its count can be short.", "Energies are from the Fermi level, and states are counted down to −12 eV. A shell may have gaps between its marks, so its centre is a mean and needn't be a level. Weight in a distant band can pull a mark far out, and the centre too.", "Densities of states are of both spins, and are converged to about 5%, except beside narrow peaks and in dips. Those at the Fermi level are averaged over about 0.1 eV, so beside a steep edge they take in its tail.", "The rest of the states lies in shells that aren't named, such as most elements' outer s, or in no orbital, as between the atoms. Most metals' empty p shells aren't projected on, so their neighbours' counts and shares take in part of that weight.", "The empty d shell of Ca is projected on for the shares, and not for the counts.", "The d shell of Ca is wide enough to take in part of the neighbours' states, so its weight at the Fermi level can be too high.", "The remaining notes are on the crystal's structure and ground state.", "r²SCAN binds monovalent Cu in oxides too weakly against divalent Cu and the metal, by about 0.1 eV for each Cu atom in our test against measurement. So it makes Cu₂O unstable against CuO and Cu, though the real one is stable.", "Without a U, r²SCAN can turn an insulating oxide or halide with moments into a metal.", "r²SCAN can give a metal moments that are too large, or that the real one lacks, and can choose the wrong order."], "caution": "The crystal's structure or ground state is in some doubt; see the notes after the results.", "structure": {"cell": {"a": 7.411}, "sites": [["Ca", "2a", 0, 0, 0], ["Cu", "6b", 0, 0.5, 0.5], ["Ru", "8c", 0.25, 0.25, 0.25], ["O", "24g", 0, 0.1724, 0.3082]], "relaxed_in": "r²SCAN", "starting_structure": "a measured one from the Crystallography Open Database"}, "values": {"filled_shells": {"Cu 3d": {"electrons_per_atom": 9.2, "centre_eV": -3.28, "lower_mark_eV": -6.1, "upper_mark_eV": -2.1}, "Ru 4d": {"electrons_per_atom": 6.0, "centre_eV": -3.8, "lower_mark_eV": -7.7, "upper_mark_eV": -0.6}, "O 2p": {"electrons_per_atom": 5.0, "centre_eV": -5.13, "lower_mark_eV": -7.6, "upper_mark_eV": -1.9}}, "states_at_the_fermi_level_per_eV_per_atom": 0.31, "mean_states_per_eV_per_atom_in_ranges_from_the_fermi_level": {"−1.5 to 0 eV": 0.4, "−0.3 to 0 eV": 0.28, "0 to 0.3 eV": 0.37, "0 to 1.5 eV": 0.37}, "shares_at_the_fermi_level_percent": {"Ru 4d": 65, "O 2p": 27, "Cu 3d": 4, "Ca 3d": 1, "the rest": 4}, "states_at_the_fermi_level_per_eV_per_atom_of_its_element": {"Ca 3d": 0.042, "Cu 3d": 0.072, "Ru 4d": 1.0, "O 2p": 0.14}}, "ground_state": {"method": "r²SCAN", "program": "our DFT code", "energy_above_hull_meV_per_atom": 5, "magnetic_order": "ferrimagnetic"}, "notes_on_the_results": {"notes": ["Within 1.5 eV of the Fermi level the density of states, per eV and atom and averaged over about 0.1 eV, is highest (0.91) at +0.40 eV. It stays above half of that from +0.23 to +0.78 eV. Within 1.5 eV of the Fermi level it is lowest (0.014) at +1.30 eV.", "The remaining notes are on the crystal's structure and ground state.", "The ground state leaves out spin–orbit coupling, which is strong on Ru, and can change or remove the moments, and with them the order and any gap."]}, "run_times": {"this_property": ["Our DFT code, r²SCAN single point with density of states, 2 runs (20 atoms, 7×7×7 k-mesh, 13×13×13 k-mesh for the density of states, spin-polarised): 41 to 42 s each on 16 vCPUs (AMD EPYC).", "Of these, the runs added for the analysis of the shells (methods run: r²SCAN) used 11 vCPU-minutes.", "Of these, the runs added for the analysis of the Fermi level (methods run: r²SCAN) used 11 vCPU-minutes.", "A calculation may also rest on runs that weren't added for it."]}}